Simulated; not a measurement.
{"material": "ZrMoGe", "space_group": "Pnma (62)", "method": "Plane-wave PAW DFT in our DFT code, on a perfect, fully ordered crystal, which may really be disordered, or stable only at another pressure or temperature. The main method, r²SCAN, relaxed it at 0 K within its space group, and searched its primitive cell for a lower electronic or magnetic state. Its Fermi surface is in r²SCAN, PBEsol, LAK (the meta-GGA of Lebeda, Aschebrock and Kümmel), HSE06 and r²SCAN with spin–orbit coupling, all from that structure and any moments, with no further search. Spin–orbit coupling is left out unless it's named. The interpolated bands were cut into sheets at a row of energies, for a thermal mean at 295 K, and Chambers's formula was summed over the electrons' semiclassical orbits on them, without magnetic breakdown. Except in any section on phonons, the scattering isn't calculated. Every state is assumed to have either the same mean free path λ or the same relaxation time, whose size then cancels from the weak-field Hall coefficient. In r²SCAN with spin–orbit coupling the sheets are the program's coarser ones, since the run with the usual ones failed. The Hall tensors for assumed scattering in r²SCAN with spin–orbit coupling, at 295 K, and any bands' parts of them, come instead from further runs, in which our own code summed the weak-field limit of Chambers's formula over the sheets' triangles, with no orbits. Those sheets were cut at the usual accuracy, though in r²SCAN with spin–orbit coupling without the program's optional refinement.", "definitions": "The Hall tensor R is that of E = (R B) × J, and is negative for electrons. Its mean is a third of its trace. The Hall density is 1/|eR|, from that mean, and counts the carriers only for a single round pocket. ρλ is the resistivity times an equal path, and its mean is that of the mean conductivity. The Hall mobility is the size of the mean R over the mean resistivity, so in an anisotropic metal it mixes directions. It's left out where the anisotropy is extreme, or puts it above the mobility for every choice of axes. The ballistic conductance is per area of the named plane. x lies along a, y in the plane of a and b, and z at right angles to both.", "tests": "Our tests, as shares of a Hall tensor's largest component (or of 0.5e-10 m³/C, if that is more), for assumed scattering: in the main method, finer meshes and sheets moved about 4,000 metals' tensors at 0 K by a median 0.3%, about one in 100 by over 10%, and the worst by 56%. Our own sum over the triangles stands in for the orbits where the usual sheets failed, where ρλ differs over tenfold between directions, or where the tensors at 0 and 295 K lie very far apart. In PBEsol, VASP with BoltzTraP2 repeated 131 cells of up to 8 atoms within a median 2.5% for equal paths and 5% for equal times, though a tenth were over about 20% off, and the worst 73%. The finer settings moved the mean transverse magnetoresistance at 100 T nm by a median 0.3% of itself and up to 20%, where it's over 0.001%. HSE06's k-mesh is twice as coarse as the others', and neither it nor the phonons' meshes were tested.", "lab_check": "Our Hall coefficients missed their lab check, which was fixed beforehand for equal paths. In 15 nonmagnetic compounds at room temperature, two of them silicides and none an aluminide, the main method's differed from the measured ones by a median 59%, with one sign wrong, and 5 of 14 elements' signs were wrong too. For equal times the compounds' differed by 57%, with no sign wrong. With the phonons' own scattering they differed by 39%, with no sign wrong, in the 14 that gave a value. Most of the measurements are of films or were read off figures, and three doubtful ones were left out. Other studies of three of our worst misses, which we looked for only afterwards, differ from those used by up to tenfold and lie nearer to ours, so these figures may overstate our errors up to twofold.", "series": ["Crystals in Pnma with 4 Ge, 4 Zr and 4 X in the primitive cell: Hall coefficients"], "doubts": ["Some of these results are doubtful; see the notes after them."], "with_the_phonons'_scattering": "Its phonons weren't calculated, so its stability is unchecked too.", "Hall_coefficient_at_295_K_for_assumed_scattering_1e-10_m3_C": {"r²SCAN": {"equal_mean_free_paths": {"field along a": 1.19, "field along b": -2.44, "field along c": -1.75, "mean": -1.0}, "equal_relaxation_times": {"field along a": -0.378, "field along b": -5.77, "field along c": 0.251, "mean": -1.97}}, "PBEsol": {"equal_mean_free_paths": {"field along a": 0.214, "field along b": -3.23, "field along c": -2.64, "mean": -1.89}, "equal_relaxation_times": {"field along a": -0.596, "field along b": -5.05, "field along c": -1.13, "mean": -2.26}}, "LAK": {"equal_mean_free_paths": {"field along a": 2.35, "field along b": -2.1, "field along c": 0.774, "mean": 0.344}, "equal_relaxation_times": {"field along a": 0.084, "field along b": -7.07, "field along c": 1.76, "mean": -1.74}}, "HSE06": {"equal_mean_free_paths": {"field along a": 3.48, "field along b": -1.06, "field along c": 2.9, "mean": 1.77}, "equal_relaxation_times": {"field along a": 0.299, "field along b": -7.49, "field along c": 2.89, "mean": -1.44}}, "r²SCAN with spin–orbit coupling": {"equal_mean_free_paths": {"field along a": 1.55, "field along b": -2.97, "field along c": -0.95, "mean": -0.79}, "equal_relaxation_times": {"field along a": 0.062, "field along b": -6.18, "field along c": 0.77, "mean": -1.78}}}, "its_mean_for_equal_paths": {"sign": "The methods disagree on its sign.", "range_across_methods_1e-10_m3_C": 3.66, "as_percent_of_their_mean_size": 320.0, "equal_times_give_the_opposite_sign_in": ["LAK", "HSE06"]}, "from_that_mean": {"r²SCAN": {"sign": "as of electrons", "Hall_density_1e22_per_cm3": 6.23, "Hall_density_per_atom": 1.09, "Hall_mobility_for_each_nm_of_path_cm2_V_s": 0.446}, "PBEsol": {"sign": "as of electrons", "Hall_density_1e22_per_cm3": 3.31, "Hall_density_per_atom": 0.578, "Hall_mobility_for_each_nm_of_path_cm2_V_s": 0.9}, "r²SCAN with spin–orbit coupling": {"sign": "as of electrons", "Hall_density_1e22_per_cm3": 7.9, "Hall_density_per_atom": 1.38, "Hall_mobility_for_each_nm_of_path_cm2_V_s": 0.34}}, "by_band_in_r²SCAN_for_equal_paths": {"about": "The bands near the Fermi level, upwards in energy, but for those with next to no part. Two that a screw axis sticks together on a face of the zone count as one.", "bands": [{"percent_of_the_conductivity": 54.7, "part_of_the_mean_Hall_coefficient_1e-10_m3_C": 8.69}, {"percent_of_the_conductivity": 44.5, "part_of_the_mean_Hall_coefficient_1e-10_m3_C": -9.23}, {"percent_of_the_conductivity": 0.8, "part_of_the_mean_Hall_coefficient_1e-10_m3_C": -0.458}]}, "magnetoresistance": {"about": "The rise of the resistivity in a field, in % and to no finer than 0.001, for equal paths. It depends only on the field times the path. A mean is over fields and currents along x, y and z. These values have no lab check.", "transverse_mean": {"r²SCAN": {"100 T nm": 3.2, "1000 T nm": 79.0}, "PBEsol": {"100 T nm": 3.2, "1000 T nm": 77.0}, "LAK": {"100 T nm": 3.2, "1000 T nm": 82.0}, "HSE06": {"100 T nm": 3.2, "1000 T nm": 84.0}, "r²SCAN with spin–orbit coupling": {"100 T nm": 4.0, "1000 T nm": 90.0}}, "longitudinal_mean": {"r²SCAN": {"100 T nm": 1.3, "1000 T nm": 26.0}, "PBEsol": {"100 T nm": 1.4, "1000 T nm": 26.0}, "LAK": {"100 T nm": 1.3, "1000 T nm": 27.0}, "HSE06": {"100 T nm": 1.3, "1000 T nm": 27.0}, "r²SCAN with spin–orbit coupling": {"100 T nm": 1.1, "1000 T nm": 20.0}}, "in_r²SCAN_at_100_T_nm": {"field along x": {"current along x": 1.2, "current along y": 3.1, "current along z": 2.2}, "field along y": {"current along x": 3.4, "current along y": 1.5, "current along z": 3.0}, "field along z": {"current along x": 3.5, "current along y": 4.0, "current along z": 1.2}}}, "Fermi_surface": {"r²SCAN": {"rho_lambda_1e-16_ohm_m2": {"along a": 18.5, "along b": 30.2, "along c": 21.5, "mean": 22.4}, "mean_speed_1e5_m_s": 4.16, "ballistic_conductance_1e15_S_m2": {"(001)": 0.349, "(100)": 0.382, "(010)": 0.286, "(110)": 0.302, "(101)": 0.362, "(011)": 0.29, "(111)": 0.305}}, "PBEsol": {"rho_lambda_1e-16_ohm_m2": {"along a": 17.5, "along b": 27.0, "along c": 20.4, "mean": 21.0}, "mean_speed_1e5_m_s": 3.77, "ballistic_conductance_1e15_S_m2": {"(001)": 0.369, "(100)": 0.405, "(010)": 0.315, "(110)": 0.33, "(101)": 0.385, "(011)": 0.316, "(111)": 0.331}}, "LAK": {"rho_lambda_1e-16_ohm_m2": {"along a": 19.3, "along b": 32.4, "along c": 22.3, "mean": 23.5}, "mean_speed_1e5_m_s": 4.34, "ballistic_conductance_1e15_S_m2": {"(001)": 0.335, "(100)": 0.366, "(010)": 0.27, "(110)": 0.285, "(101)": 0.347, "(011)": 0.275, "(111)": 0.289}}, "HSE06": {"rho_lambda_1e-16_ohm_m2": {"along a": 20.3, "along b": 35.0, "along c": 23.4, "mean": 24.9}, "mean_speed_1e5_m_s": 5.0, "ballistic_conductance_1e15_S_m2": {"(001)": 0.319, "(100)": 0.349, "(010)": 0.252, "(110)": 0.267, "(101)": 0.33, "(011)": 0.258, "(111)": 0.272}}, "r²SCAN with spin–orbit coupling": {"rho_lambda_1e-16_ohm_m2": {"along a": 19.4, "along b": 30.7, "along c": 22.3, "mean": 23.3}, "mean_speed_1e5_m_s": 4.04, "ballistic_conductance_1e15_S_m2": {"(001)": 0.335, "(100)": 0.366, "(010)": 0.278, "(110)": 0.293, "(101)": 0.348, "(011)": 0.282, "(111)": 0.296}}}, "at_0_K": {"Hall_coefficient_1e-10_m3_C": {"r²SCAN": {"equal_mean_free_paths": {"field along a": 0.304, "field along b": -2.52, "field along c": -1.24, "mean": -1.15}, "equal_relaxation_times": {"field along a": -0.44, "field along b": -5.34, "field along c": 0.226, "mean": -1.85}}}, "largest_change_of_a_component_with_finer_meshes_and_sheets_in_r²SCAN": {"equal_mean_free_paths": {"1e-10_m3_C": 0.005, "percent_of_the_largest_component": 0.2}, "equal_relaxation_times": {"1e-10_m3_C": 0.012, "percent_of_the_largest_component": 0.2}}}, "copper_calculated_likewise": {"Hall_coefficient_at_295_K_1e-10_m3_C": {"with_the_phonons'_scattering": {"r²SCAN": -0.399, "PBEsol": -0.389, "RPBE": -0.477}, "equal_mean_free_paths": {"r²SCAN": -0.357, "PBEsol": -0.358, "LAK": -0.35, "HSE06": -0.375}, "equal_relaxation_times": {"r²SCAN": -0.452, "PBEsol": -0.453, "LAK": -0.444, "HSE06": -0.472}}, "transverse_magnetoresistance_at_100_T_nm_percent": {"r²SCAN": 0.027, "PBEsol": 0.027, "LAK": 0.027, "HSE06": 0.028}}, "structure_in_r²SCAN": {"conventional_cell": {"lengths_A": [7.0293, 3.5728, 8.3443], "angles_deg": [90.0, 90.0, 90.0]}, "primitive_vectors_A": [[7.0293, 0.0, 0.0], [0.0, 3.5728, 0.0], [0.0, 0.0, 8.3443]], "fractional_sites": [["Zr", 0.0485, 0.25, 0.1676], ["Zr", 0.4515, 0.75, 0.6676], ["Zr", 0.9515, 0.75, 0.8324], ["Zr", 0.5485, 0.25, 0.3324], ["Mo", 0.1277, 0.25, 0.5598], ["Mo", 0.3723, 0.75, 0.0598], ["Mo", 0.8723, 0.75, 0.4402], ["Mo", 0.6277, 0.25, 0.9402], ["Ge", 0.2509, 0.25, 0.8614], ["Ge", 0.2491, 0.75, 0.3614], ["Ge", 0.7491, 0.75, 0.1386], ["Ge", 0.7509, 0.25, 0.6386]]}, "notes_on_the_results": {"doubts": ["For a field along at least one axis, the Hall coefficient's sign depends on the scattering.", "In r²SCAN its bands' parts of the mean Hall coefficient for equal paths nearly cancel, so unequal scattering could change even its sign."]}, "run_times": ["r²SCAN relaxation of the crystal, with a search for lower electronic states, in our DFT code (12 atoms): 183 s on 32 vCPUs (Intel Xeon).", "r²SCAN Fermi sheets at 295 K, with their orbits in a magnetic field, in our DFT code (12 atoms): 629 s on 16 vCPUs (Intel Xeon).", "r²SCAN Fermi sheets at 0 K, with their orbits in a magnetic field, in our DFT code, 2 runs (12 atoms): 84 to 124 s each on 16 vCPUs (Intel Xeon).", "PBEsol Fermi sheets at 295 K, with their orbits in a magnetic field, in our DFT code (12 atoms): 271 s on 16 vCPUs (AMD EPYC 9755).", "LAK Fermi sheets at 295 K, with their orbits in a magnetic field, in our DFT code (12 atoms): 236 s on 16 vCPUs (AMD EPYC 9755).", "HSE06 Fermi sheets at 295 K, with their orbits in a magnetic field, in our DFT code (12 atoms): 288 s on 16 vCPUs (Intel Xeon).", "r²SCAN with spin–orbit coupling Fermi sheets at 295 K, with their orbits in a magnetic field, in our DFT code, in which at least one calculation stopped for want of memory: 216 s on 16 vCPUs (AMD EPYC).", "r²SCAN with spin–orbit coupling Fermi sheets at 295 K, with their orbits in a magnetic field, in our DFT code (12 atoms): 168 s on 16 vCPUs (AMD EPYC 9755).", "r²SCAN with spin–orbit coupling Fermi sheets at 295 K, for the sum over their triangles, in our DFT code (12 atoms): 350 s on 16 vCPUs (AMD EPYC)."]}